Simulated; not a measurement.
{"formula": "Cr2ZrO8", "space_group": "P-3m1", "property": "one free layer's structure and bands, and the energy to peel it off the crystal", "method": {"name": "r²SCAN+rVV10, with HSE06 for the gap that is marked so", "program": "dft", "known_error": "In our tests its exfoliation energies lay within the wide scatter of measurements for three crystals and 35% under the one measurement for a fourth, the gaps of 11 monolayers were on average a fifth narrower than tunnelling spectra give on a substrate (which itself narrows them), and the ionisation energies of three dichalcogenides were within 0.15 eV of the usual values on a substrate, so that with the narrow gaps their affinities came out 0.4 to 0.6 eV too large, while wide-gap BN's ionisation energy was 1.5 eV too small. Those tests were all without HSE06."}, "notes": ["The layer's values leave out spin–orbit coupling.", "The shortest contact between the crystal's layers is O–O.", "The layer was relaxed with about 14 Å of vacuum between its images, keeping its symmetry, and wasn't tested for distortions or unstable vibrations. Its cell is converged to about 0.3% by its stress, with any steps made between relaxations in fixed cells.", "The space group and the ground state are the bulk crystal's, as are the sizes of the errors in the later notes, though their warnings about the method hold for the layer too.", "The remaining notes are on the crystal's structure and ground state.", "The gap in r²SCAN+rVV10 is typically 20 to 30% too narrow, by our tests."], "caution": "Some of these results are doubtful; see the notes after them.", "values": {"exfoliation_energy_meV_per_Å2": 24.1, "exfoliation_energy_meV_per_atom": 62, "layer_band_gap_eV": 2.48, "layer_gap_is_direct": null, "layer_least_direct_gap_eV": 2.49, "layer_least_direct_gap_at": "Γ", "layer_band_gap_hse06_eV": 3.47, "layer_ionisation_energy_eV": 8.93, "layer_electron_affinity_eV": 6.45, "layer_magnetic_order": "none", "layer_thickness_between_outermost_nuclei_Å": 6.6, "layer_strain_when_freed_percent": -0.8, "layer_spacing_in_the_crystal_Å": 5.33, "shortest_contact_between_layers_Å": 3.0}, "structure": {"free_layer": {"layer_group_in_its_standard_setting": "p-3m1", "cell": {"a": 5.665, "b": 5.665, "gamma": 120.0}, "columns": ["element", "x", "y", "height_Å"], "atoms": [["Cr", 0.3333, 0.6667, -1.742], ["Cr", 0.6667, 0.3333, 1.742], ["Zr", 0.0, 0.0, 0.0], ["O", 0.3333, 0.6667, -3.298], ["O", 0.1732, 0.3463, -1.189], ["O", 0.1732, 0.8268, -1.189], ["O", 0.6537, 0.8268, -1.189], ["O", 0.3463, 0.1732, 1.189], ["O", 0.8268, 0.1732, 1.189], ["O", 0.8268, 0.6537, 1.189], ["O", 0.6667, 0.3333, 3.298]], "relaxed_in": "r²SCAN+rVV10"}, "bulk_crystal": {"cell": {"a": 5.708, "c": 5.334}, "sites": [["Cr", "2d", "1/3", "2/3", 0.3172], ["Zr", "1a", 0, 0, 0], ["O", "2d", "1/3", "2/3", 0.6112], ["O", "6i", 0.1739, 0.8261, 0.2183]], "relaxed_in": "r²SCAN+rVV10", "starting_structure": "a guess, made by putting other elements into another crystal's structure, and relaxing or resizing it with learned potentials"}}, "ground_state": {"method": "r²SCAN+rVV10", "program": "dft", "energy_above_hull_meV_per_atom": 0, "magnetic_order": "none"}, "notes_on_the_results": {"notes": ["The layer's gap comes out indirect, with its valence top at M and its conduction bottom at Γ, but by under 0.1 eV, too little for the method to settle.", "In HSE06, by the DFT code, at the same positions and without spin–orbit coupling, the layer's gap is 3.47 eV, direct or nearly so. The crystal's gap in HSE06 is 3.33 eV."]}, "run_times": {"this_property": ["r²SCAN+rVV10 single point, 4 runs (11 atoms): from 5 s (80 k-points) to 10 s (16 k-points, cell with vacuum) on 4 vCPUs (AMD EPYC), summing to 30 s.", "r²SCAN+rVV10 relaxation in a fixed cell, 3 runs (11 atoms, 16 k-points, cell with vacuum): from 15 s (5 steps) to 18 s (6 steps) on 4 vCPUs (AMD EPYC), summing to 49 s.", "r²SCAN+rVV10 single point with band energies (11 atoms, 16 k-points, bands at 33 k-points, cell with vacuum): 8 s on 16 vCPUs (AMD EPYC).", "r²SCAN+rVV10 single point with band energies (11 atoms, 16 k-points, bands at 22 k-points, cell with vacuum): 17 s on 4 vCPUs (AMD EPYC).", "HSE06 single point with band energies, 2 runs (11 atoms): 15 s (80 k-points, bands at 2 k-points) and 32 s (36 k-points, bands at 1 k-point, cell with vacuum) on 16 vCPUs (AMD EPYC).", "Together these used 21 vCPU-minutes."]}}